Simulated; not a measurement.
{"formula": "Cu2ZnGeS4", "space_group": "I-4", "property": "relaxed structure and ground state", "method": {"name": "OFR2", "program": "VASP 6.6.1", "in_general": "The crystal is relaxed with density functional theory in VASP, a plane-wave PAW code, using OFR2, a meta-GGA functional that takes the density's Laplacian in place of the orbitals' kinetic energy, with spin. DFT starts from a learned potential's guess (PET-MAD or PET-OMat) where that lies near the starting structure, and from the starting structure too where the guess goes far. A few collinear magnetic orders are tried wherever a moment survives, and the relaxation keeps the starting symmetry unless such an order lowers it. All this is at 0 K, for perfectly ordered crystals, without zero-point energy, spin–orbit coupling, a Hubbard U or long-range dispersion forces. VASP gives the energies, forces and stresses, and our own optimiser moves the atoms and the cell, with the stress corrected for the finite cutoff. In our tests 14 of 17 magnets with up to four atoms gave a result, for 4 to 38 core-hours each, and most larger ones hadn't after three hours on 16 CPUs. Its stress missed its energy's slope by enough to move the volumes of elemental H, Mn and Fe by 4 to 5%, and its forces on Zr were noisy by up to 0.08 eV/Å. Two elements that it doesn't take here converged in it to energies that seem too low by over 0.1 eV per atom, and a compound could do the same.", "caveats": ["In our tests this functional took one or more elements, which it isn't run on, to energies that seem too low by over 0.1 eV per atom. A compound could do the same."]}, "structure": {"cell": {"a": 5.28, "c": 10.488}, "sites": [["Cu", "2a", 0, 0, 0], ["Cu", "2c", 0, 0.5, 0.25], ["Zn", "2b", 0, 0, 0.5], ["Ge", "2d", 0, 0.5, 0.75], ["S", "8g", 0.2435, 0.2482, 0.8733]], "relaxed_in": "OFR2", "starting_structure": "a calculated one from the Materials Cloud three-dimensional crystals database, as copied in the data set Massive Atomic Diversity", "before_relaxation": {"space_group": "I-4", "cell": {"a": 5.267, "c": 10.484}, "sites": [["Cu", "2a", 0, 0, 0], ["Cu", "2c", 0, 0.5, 0.25], ["Zn", "2b", 0, 0, 0.5], ["Ge", "2d", 0, 0.5, 0.75], ["S", "8g", 0.2442, 0.2461, 0.8736]]}}, "values": {"volume_Å3_per_atom": 18.27, "density_g_per_cm3": 4.47, "formation_energy_eV_per_atom": -0.501, "band_gap_eV": 0.76, "least_direct_gap_eV": 0.76, "magnetic_order": "none"}, "notes_on_the_results": {"notes": ["Relaxed Cu₂ZnGeS₄: space group I-4, 8 atoms in the primitive cell, 18.27 Å³ per atom, 4.47 g/cm³", "Neighbours: Cu1 has 4 S at 2.27 Å [CuS₄ tetrahedron]. Cu2 has 4 S at 2.29 Å [CuS₄ tetrahedron]. Zn has 4 S at 2.32 Å [ZnS₄ tetrahedron]. Ge has 4 S at 2.26 Å [GeS₄ tetrahedron]. S has 1 Ge at 2.26 Å, 2 Cu at 2.27 and 2.29 Å and 1 Zn at 2.32 Å. The shortest Cu–Cu distance is 3.72 Å, Cu–Zn 3.72 Å, Cu–Ge 3.72 Å and Zn–Ge 3.72 Å.", "Formation energy: −0.501 eV per atom, from fcc Cu (space group Fm-3m), hcp Zn (space group P6_3/mmc), Ge (space group Fd-3m) and orthorhombic S₈ (space group Fddd).", "Magnetism: no moments survive from a start with parallel spins.", "Band gap (OFR2): 0.76 eV, direct, at Γ."]}, "run_times": {"this_calculation": ["VASP, OFR2 single point, 2 runs (8 atoms): 2.0 min (32 k-points, spin-polarised, light settings) and 2.6 min (128 k-points) on 4 vCPUs (AMD EPYC).", "The learned potential PET-OMat, finite-difference Hessian to precondition DFT's relaxation (8 atoms): 12 s on 4 vCPUs (Intel Xeon).", "VASP, OFR2 relaxation (8 atoms, 75 k-points, 3 steps): 2.0 min on 16 vCPUs (AMD EPYC).", "VASP, OFR2 single point with band energies (8 atoms, 128 k-points, bands at 129 k-points): 3.6 min on 16 vCPUs (AMD EPYC).", "Together these used 1.8 vCPU-hours."]}}